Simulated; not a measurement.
{"series": "on hydroxylated anatase TiO₂(001), with 4.7 terminal OH per nm²: first TiL₄ binds at O–H and loses L as HL; and in this step the grafted group loses L as HL to another O–H", "what_changes": "the ligand L", "about": "These values are gathered from the members' own records, and the series may have further members that aren't given here. A pair of members is compared in the methods that have both. The methods disagree on it if two put it in opposite orders, each by more than any stated margin, and it's otherwise too close to tell if one is within that margin. Signs are counted likewise. A percentage is null where the mean size is within the margin. Agreement between methods doesn't show that they're right.", "quantities": [{"quantity": "the barrier from the lowest earlier minimum on the surface to the saddle, in eV"}, {"quantity": "the largest rise on the whole way from the reactants to the products, any desorption included, in eV", "methods_and_checks": ["Plane-wave PAW DFT on slabs in the DFT code, with no zero-point terms. A learned potential proposed the structures, r²SCAN+rVV10 converged them, and any other method is a single point on those. This sort of step missed our check against measurements. Against 4 measured apparent activation energies, of silanes with silica's OH and of water with Al–CH₃, with zero-point terms added, r²SCAN+rVV10 was off by 0.27 eV on average (31% of their mean size), and too low in 2. On the same structures the error was 0.26 eV (30%) in HSE06-D3(BJ), 0.28 eV (33%) in rev-vdW-DF2, 0.48 eV (56%) in RPBE. Of 5 differences over 0.3 eV between those cases, r²SCAN+rVV10 had the right sign in 3, and was off by 0.45 eV (55%) on average. One reference was measured in supercritical CO₂, and one is our slope through two measured rates. No barrier of a metal precursor, or on a nitride, was checked. As a rough test of energies, one molecule's ligand exchanges in r²SCAN+rVV10 released this share of a whole cycle's measured heat, which includes the film's condensation: 72% for Al₂O₃. RPBE has no dispersion term, so can put a state that dispersion binds, as it does a large adsorbed molecule, far too high. The methods' agreement is therefore also counted without it."], "members": [{"member": "Br", "r²SCAN+rVV10": 0.5, "HSE06-D3(BJ)": 0.5, "rev-vdW-DF2": 0.42, "RPBE": 0.34, "ωB97M-V": 0.6}, {"member": "Cl", "r²SCAN+rVV10": 0.55, "HSE06-D3(BJ)": 0.47, "rev-vdW-DF2": 0.38, "RPBE": 0.0, "ωB97M-V": 0.69}, {"member": "F", "r²SCAN+rVV10": 0.93, "HSE06-D3(BJ)": 0.72, "rev-vdW-DF2": 0.75, "RPBE": 0.53, "ωB97M-V": 0.78}, {"member": "I", "r²SCAN+rVV10": 0.43, "HSE06-D3(BJ)": 0.49, "rev-vdW-DF2": 0.34, "RPBE": 0.24}, {"member": "NEtMe", "note": "Its own record lists a doubt. Its step draws two distant sites together, and its energies may be far lower at a closer pair. It counts from a metastable form of the surface, which other members may not.", "r²SCAN+rVV10": 0.32, "HSE06-D3(BJ)": 0.31, "rev-vdW-DF2": 0.27, "RPBE": 0.24}, {"member": "NEt₂", "note": "Its own record lists a doubt. Its step draws two distant sites together, and its energies may be far lower at a closer pair.", "r²SCAN+rVV10": 0.38, "HSE06-D3(BJ)": 0.4, "rev-vdW-DF2": 0.35, "RPBE": 0.43}, {"member": "NMe₂", "note": "Its own record lists a doubt. Its step draws two distant sites together, and its energies may be far lower at a closer pair. It counts from a metastable form of the surface, which other members may not.", "r²SCAN+rVV10": 0.34, "HSE06-D3(BJ)": 0.23, "rev-vdW-DF2": 0.25, "RPBE": 0.12}, {"member": "OEt", "note": "Its own record lists a doubt.", "r²SCAN+rVV10": 1.09, "HSE06-D3(BJ)": 0.85, "rev-vdW-DF2": 0.84, "RPBE": 0.02, "ωB97M-V": 1.0}, {"member": "OMe", "note": "Its own record lists a doubt. Its step draws two distant sites together, and its energies may be far lower at a closer pair.", "r²SCAN+rVV10": 1.16, "HSE06-D3(BJ)": 1.23, "rev-vdW-DF2": 1.1, "RPBE": 1.0, "ωB97M-V": 1.14}, {"member": "OiPr", "note": "Its own record lists a doubt. Its largest rise ends at a product far above its lowest.", "r²SCAN+rVV10": 1.53, "HSE06-D3(BJ)": 1.45, "rev-vdW-DF2": 1.32, "RPBE": 0.2, "ωB97M-V": 1.49}, {"member": "OtBu", "note": "Its own record lists a doubt. Its largest rise ends at a product far above its lowest.", "r²SCAN+rVV10": 1.59, "HSE06-D3(BJ)": 1.55, "rev-vdW-DF2": 1.42, "RPBE": 0.25, "ωB97M-V": 1.53}], "agreement": {"margin": 0.03, "all methods but RPBE": {"on_each_member's_sign": {"agree": 11, "disagree": 0}, "on_each_pair's_order": {"agree": 49, "disagree": 1, "too_close_to_tell": 5}}, "all methods": {"on_each_member's_sign": {"agree": 9, "disagree": 0, "too_close_to_tell": 2}, "on_each_pair's_order": {"agree": 26, "disagree": 23, "too_close_to_tell": 6}}, "HSE06-D3(BJ) against r²SCAN+rVV10": {"on_each_member's_sign": {"agree": 11, "disagree": 0}, "on_each_pair's_order": {"agree": 51, "disagree": 0, "too_close_to_tell": 4}, "mean_difference": -0.0564, "mean_absolute_difference_as_percent_of_the_mean_size": 10.4, "mean_absolute_difference_in_changes_between_members_as_percent_of_their_mean_size": 21.4}, "rev-vdW-DF2 against r²SCAN+rVV10": {"on_each_member's_sign": {"agree": 11, "disagree": 0}, "on_each_pair's_order": {"agree": 51, "disagree": 1, "too_close_to_tell": 3}, "mean_difference": -0.125, "mean_absolute_difference_as_percent_of_the_mean_size": 15.6, "mean_absolute_difference_in_changes_between_members_as_percent_of_their_mean_size": 15.5}, "ωB97M-V against r²SCAN+rVV10": {"on_each_member's_sign": {"agree": 7, "disagree": 0}, "on_each_pair's_order": {"agree": 21, "disagree": 0}, "mean_difference": -0.0171, "mean_absolute_difference_as_percent_of_the_mean_size": 8.2, "mean_absolute_difference_in_changes_between_members_as_percent_of_their_mean_size": 23.6}, "RPBE against r²SCAN+rVV10": {"on_each_member's_sign": {"agree": 9, "disagree": 0, "too_close_to_tell": 2}, "on_each_pair's_order": {"agree": 27, "disagree": 23, "too_close_to_tell": 5}, "mean_difference": -0.495, "mean_absolute_difference_as_percent_of_the_mean_size": 62.9, "mean_absolute_difference_in_changes_between_members_as_percent_of_their_mean_size": 103.1}}}, {"quantity": "the reaction energy, in eV", "methods_and_checks": ["Plane-wave PAW DFT on slabs in the DFT code, with no zero-point terms. A learned potential proposed the structures, r²SCAN+rVV10 converged them, and any other method is a single point on those. This sort of step missed our check against measurements. Against 4 measured apparent activation energies, of silanes with silica's OH and of water with Al–CH₃, with zero-point terms added, r²SCAN+rVV10 was off by 0.27 eV on average (31% of their mean size), and too low in 2. On the same structures the error was 0.26 eV (30%) in HSE06-D3(BJ), 0.28 eV (33%) in rev-vdW-DF2, 0.48 eV (56%) in RPBE. Of 5 differences over 0.3 eV between those cases, r²SCAN+rVV10 had the right sign in 3, and was off by 0.45 eV (55%) on average. One reference was measured in supercritical CO₂, and one is our slope through two measured rates. No barrier of a metal precursor, or on a nitride, was checked. As a rough test of energies, one molecule's ligand exchanges in r²SCAN+rVV10 released this share of a whole cycle's measured heat, which includes the film's condensation: 72% for Al₂O₃. RPBE has no dispersion term, so can put a state that dispersion binds, as it does a large adsorbed molecule, far too high. The methods' agreement is therefore also counted without it."], "members": [{"member": "Br", "r²SCAN+rVV10": 0.49, "HSE06-D3(BJ)": 0.49, "rev-vdW-DF2": 0.35, "RPBE": -0.16, "ωB97M-V": 0.37}, {"member": "Cl", "r²SCAN+rVV10": 0.46, "HSE06-D3(BJ)": 0.33, "rev-vdW-DF2": 0.25, "RPBE": -0.58, "ωB97M-V": 0.36}, {"member": "F", "r²SCAN+rVV10": 0.93, "HSE06-D3(BJ)": 0.72, "rev-vdW-DF2": 0.75, "RPBE": 0.31, "ωB97M-V": 0.78}, {"member": "I", "r²SCAN+rVV10": 0.43, "HSE06-D3(BJ)": 0.49, "rev-vdW-DF2": 0.3, "RPBE": -0.28}, {"member": "NEtMe", "note": "Its own record lists a doubt. Its step draws two distant sites together, and its energies may be far lower at a closer pair. It counts from a metastable form of the surface, which other members may not.", "r²SCAN+rVV10": -0.01, "HSE06-D3(BJ)": 0.01, "rev-vdW-DF2": -0.02, "RPBE": -0.82}, {"member": "NEt₂", "note": "Its own record lists a doubt. Its step draws two distant sites together, and its energies may be far lower at a closer pair.", "r²SCAN+rVV10": -0.22, "HSE06-D3(BJ)": -0.2, "rev-vdW-DF2": -0.2, "RPBE": -1.13}, {"member": "NMe₂", "note": "Its own record lists a doubt. Its step draws two distant sites together, and its energies may be far lower at a closer pair. It counts from a metastable form of the surface, which other members may not. In HSE06-D3(BJ), rev-vdW-DF2 and RPBE another of its products lies lower.", "r²SCAN+rVV10": -0.16, "HSE06-D3(BJ)": 0.09, "rev-vdW-DF2": 0.04, "RPBE": 0.28}, {"member": "OEt", "note": "Its own record lists a doubt.", "r²SCAN+rVV10": 1.04, "HSE06-D3(BJ)": 0.79, "rev-vdW-DF2": 0.76, "RPBE": -0.57, "ωB97M-V": 0.97}, {"member": "OMe", "note": "Its own record lists a doubt. Its step draws two distant sites together, and its energies may be far lower at a closer pair.", "r²SCAN+rVV10": 0.93, "HSE06-D3(BJ)": 0.68, "rev-vdW-DF2": 0.69, "RPBE": -0.45, "ωB97M-V": 0.85}, {"member": "OiPr", "note": "Its own record lists a doubt. Its largest rise ends at a product far above its lowest.", "r²SCAN+rVV10": 0.65, "HSE06-D3(BJ)": 0.56, "rev-vdW-DF2": 0.54, "RPBE": -0.58, "ωB97M-V": 0.59}, {"member": "OtBu", "note": "Its own record lists a doubt. Its largest rise ends at a product far above its lowest.", "r²SCAN+rVV10": 0.64, "HSE06-D3(BJ)": 0.59, "rev-vdW-DF2": 0.55, "RPBE": -0.56, "ωB97M-V": 0.62}], "agreement": {"margin": 0.03, "all methods but RPBE": {"on_each_member's_sign": {"agree": 9, "disagree": 1, "too_close_to_tell": 1}, "on_each_pair's_order": {"agree": 48, "disagree": 2, "too_close_to_tell": 5}}, "all methods": {"on_each_member's_sign": {"agree": 2, "disagree": 8, "too_close_to_tell": 1}, "on_each_pair's_order": {"agree": 26, "disagree": 19, "too_close_to_tell": 10}}, "HSE06-D3(BJ) against r²SCAN+rVV10": {"on_each_member's_sign": {"agree": 9, "disagree": 1, "too_close_to_tell": 1}, "on_each_pair's_order": {"agree": 49, "disagree": 1, "too_close_to_tell": 5}, "mean_difference": -0.0573, "mean_absolute_difference_as_percent_of_the_mean_size": 22.3, "mean_absolute_difference_in_changes_between_members_as_percent_of_their_mean_size": 34.2}, "rev-vdW-DF2 against r²SCAN+rVV10": {"on_each_member's_sign": {"agree": 9, "disagree": 1, "too_close_to_tell": 1}, "on_each_pair's_order": {"agree": 49, "disagree": 1, "too_close_to_tell": 5}, "mean_difference": -0.106, "mean_absolute_difference_as_percent_of_the_mean_size": 27.0, "mean_absolute_difference_in_changes_between_members_as_percent_of_their_mean_size": 30.1}, "ωB97M-V against r²SCAN+rVV10": {"on_each_member's_sign": {"agree": 7, "disagree": 0}, "on_each_pair's_order": {"agree": 18, "disagree": 0, "too_close_to_tell": 3}, "mean_difference": -0.0857, "mean_absolute_difference_as_percent_of_the_mean_size": 11.7, "mean_absolute_difference_in_changes_between_members_as_percent_of_their_mean_size": 18.6}, "RPBE against r²SCAN+rVV10": {"on_each_member's_sign": {"agree": 2, "disagree": 8, "too_close_to_tell": 1}, "on_each_pair's_order": {"agree": 27, "disagree": 18, "too_close_to_tell": 10}, "mean_difference": -0.884, "mean_absolute_difference_as_percent_of_the_mean_size": 177.9, "mean_absolute_difference_in_changes_between_members_as_percent_of_their_mean_size": 115.2}}}]}